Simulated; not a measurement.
{"formula": "Cs2KUBr6", "space_group": "Fm-3m", "property": "orbital make-up of the electronic states", "method": {"name": "r²SCAN+U (U = 1 eV on uranium), with Löwdin's projections of the states", "program": "dft", "known_error": "We haven't tested it with a U on an f shell, and without a U another choice of orbitals often changes a share by 10 to 60% of itself, and typically moves a centre by 0.1 eV, or by 0.3 for an early metal's d and 0.7 for a metal's p."}, "notes": ["The DFT code projects the states on free atoms' orbitals, made orthogonal by Löwdin's method, and our own script averages over energy, so counts and shares are approximate.", "A shell's centre is the mean energy of the middle 80% of its filled states, over all its element's atoms, and its marks are the means around their 10% and 90% points. Its count includes its share of the bonds, so a formally empty shell has one too.", "Energies are from the valence-band top, and states are counted down to −12 eV, or −17 for Cs 5p, K 3p, U 6d and Br 4p. A shell may have gaps between its marks, so its centre is a mean and needn't be a level. Weight in a distant band can pull a mark far out, and the centre too.", "The U lowers the filled states of the shell that it acts on and raises the empty ones, so these figures depend on its size.", "In reality the 5f states of U are much changed by spin–orbit coupling and by correlation, which are left out, so their figures are only a rough guide.", "The shares of the highest filled and the lowest empty state are means over any states that are degenerate with them. Those within 0.3 eV can differ, since a flatter band nearby can outweigh that state.", "The rest of the states lies in shells that aren't named, such as most elements' outer s, or in no orbital, as between the atoms. At the lowest empty state it is so large that the named shells are a poor description. Most metals' empty p shells aren't projected on, so their neighbours' counts and shares take in part of that weight.", "The empty d shell of Cs isn't projected on, so the other atoms' shares take in part of that weight.", "The d shell of U is wide enough to take in part of the neighbours' states, so its weight in the filled states can be too high.", "These states are calculated without spin–orbit coupling, which would split Br 4p and Cs 5p.", "The remaining notes are on the crystal's structure and ground state.", "The ground state's moments on uranium are the spins alone, without the orbital moments that spin–orbit coupling brings. The real moments on uranium, and their order, may be quite different, or they may vanish.", "In our tests on UO₂, CeO₂ and CeF₃, the gap in r²SCAN+U was about 1 to 3 eV too narrow (against the measured gaps in Chen and Kaltsoyannis, J. Phys. Chem. C 126, 11426, 2022; Lukens et al., Chemical Science, 2023; and Itoh et al., Journal of Luminescence, 2009).", "With spin–orbit coupling a gap in r²SCAN+U is usually too narrow, so it needn't be nearer the real one than the gap without.", "r²SCAN+U can choose the wrong magnetic order, or give one to a crystal that really has none."], "caution": "The crystal's structure or ground state is in some doubt; see the notes after the results.", "values": {"filled_shells": {"Cs 5p": {"electrons_per_atom": 6.0, "centre_eV": -9.5, "lower_mark_eV": -9.5, "upper_mark_eV": -9.5}, "K 3p": {"electrons_per_atom": 6.0, "centre_eV": -14.01, "lower_mark_eV": -14.4, "upper_mark_eV": -14.0}, "U 6d": {"electrons_per_atom": 1.8, "centre_eV": null, "lower_mark_eV": null, "upper_mark_eV": -3.7}, "U 5f": {"electrons_per_atom": 3.2, "centre_eV": -0.12, "lower_mark_eV": -2.0, "upper_mark_eV": 0.0}, "Br 4p": {"electrons_per_atom": 5.5, "centre_eV": -3.42, "lower_mark_eV": -4.2, "upper_mark_eV": -2.8}}, "shares_within_0.3_eV_of_the_valence_band_top_percent": {"U 5f": 95, "Br 4p": 4}, "shares_within_0.3_eV_of_the_conduction_band_bottom_percent": {"U 6d": 42, "U 5f": 19, "Br 4p": 6, "the rest": 32}, "shares_of_the_highest_filled_state_percent": {"U 5f": 94, "Br 4p": 5}, "shares_of_the_lowest_empty_state_percent": {"the rest": 100}, "other_spins_edge_below_the_valence_band_top_eV": 2.63, "other_spins_edge_above_the_conduction_band_bottom_eV": 0.04, "top_and_bottom_have_opposite_spins": false}, "structure": {"cell": {"a": 12.012}, "sites": [["Cs", "8c", 0.25, 0.25, 0.25], ["K", "4a", 0, 0, 0], ["U", "4b", 0.5, 0.5, 0.5], ["Br", "24e", 0.2589, 0, 0]], "relaxed_in": "r²SCAN+U (U = 1 eV on uranium)", "starting_structure": "a calculated one from the Alexandria database"}, "ground_state": {"method": "r²SCAN+U", "program": "dft", "energy_above_hull_meV_per_atom": 29, "magnetic_order": "ferromagnetic", "kind_of_order_is_decided_in_this_method": false}, "notes_on_the_results": {"notes": ["Part of U 6d lies far down, among the s bands, which pull its lower mark down to −15.7 eV, and can pull its centre too, which comes out at −5.58 eV, so neither is given as a value.", "The highest energy at which Cs 5p holds most of the states is −9.48 eV, and the next band begins 4.55 eV above that. The highest energy at which K 3p holds most of the states is −13.98 eV, and the next band begins 4.40 eV above that.", "The remaining notes are on the crystal's structure and ground state.", "The magnetic order is undecided, since the lowest states are too close to rank with confidence. The spins lie 8.5 Å or more apart and hardly couple, so they would be paramagnetic at all but the lowest temperatures.", "The electrons with a U may settle in several states, and this is the lowest that a search found in this cell."]}, "run_times": {"this_property": ["r²SCAN+U single point with density of states (10 atoms, 4×4×4 k-mesh, 8×8×8 k-mesh for the density of states, spin-polarised): 28 s on 16 vCPUs (Intel Xeon)."]}}